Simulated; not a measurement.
{"property": "segregation of a dopant, solute or vacancy to a planar fault", "host": "Ti", "host_structure": "hcp", "fault": "I2 stacking fault on (0 0 0 1)", "guest": "Fe on a site of Ti", "series": ["Guests on sites of Ti at the I2 stacking fault on (0 0 0 1) in hcp Ti"], "definition": "A segregation energy is that of the cell with the guest at a site, less that with it at the reference, 10.5 Å from the fault's middle. A negative one means that the fault binds the guest.", "method": "r²SCAN, with plane waves and PAW, in a fixed periodic cell of 120 sites, in which the faults lie 23 Å apart and the guest 10.2 Å from its images. The learned potential PET-MAD, which knows no charge, relaxed 15 starts, with the guest or its neighbours pushed off each site. r²SCAN relaxed every atom, from each ideal site and from a form off it, keeping each start's symmetry. The plane waves faded out smoothly about a cutoff of 510 eV, with Gaussian smearing of 0.2 eV, and energies are taken to zero width. It was relaxed on 3×3×1 k-points, and its energy is on 6×6×2. The DFT code's search for lower electronic states ran on each final structure, on the coarser mesh, and included magnetic ones. PBEsol and RPBE repeated the main sites as single points on r²SCAN's structures, at 390 and 390 eV. The structures were scaled by 0.989 for PBEsol and 1.011 for RPBE, which brings the pure host to that functional's own volume. There is no spin–orbit coupling, and no vibration or temperature. Neighbours are listed out to 3.51 Å, or to 1.22 times the nearest one's distance if that is more.", "known_errors": "No segregation energy has been checked directly. The changes that they imply in an intrinsic fault's energy missed their check against four measured alloys of Cu and Ag, with 5 to 10% of solute: all fell, as measured, but the median error was 75% (8 mJ/m²), and the three of Cu fell too far. Wider or longer cells, or denser k-meshes, moved the energies of ten substitutional solutes in nonmagnetic elemental metals by 0.005 eV (5%) on average, and at most by 0.02. Larger cells weren't tried in compounds. A search with three times the starts and no symmetry changed one of 13 cases drawn at random, none of them an interstitial, by over 0.01 eV. That was Ni in TiN, by 0.06, which can leave its site in several directions. A metal's expansion is an estimate, corrected by the finer mesh's stress and a guessed stiffness, and can differ by 0.05 Å from its relaxed structure's.", "doubts": ["Some of these results are doubtful; see the notes after them."], "segregation_energy_on_the_site_nearest_the_fault's_middle_eV": {"r2SCAN": -0.204, "PBEsol": -0.132, "RPBE": -0.158}, "agreement": "The methods agree on the sign. They span 0.072, or 44% of their mean size.", "sites": [{"height_ang": -1.17, "segregation_energy_eV": {"r2SCAN": -0.204, "PBEsol": -0.132, "RPBE": -0.158}, "r2SCAN": {"without_the_guest": {"stacking": "cubic", "neighbours_ang": "3 Ti at 2.888, 3 Ti at 2.895, 6 Ti at 2.936"}, "neighbours_ang": "5 Ti at 2.845, 1 Ti at 2.847, 4 Ti at 2.918, 2 Ti at 2.923", "move_off_the_site_ang": 0.02, "moment_muB": 2.81, "segregation_on_the_coarser_mesh_eV": -0.189}}, {"height_ang": -3.51, "segregation_energy_eV": {"r2SCAN": -0.137, "PBEsol": -0.131, "RPBE": -0.11}, "r2SCAN": {"without_the_guest": {"stacking": "hexagonal", "neighbours_ang": "3 Ti at 2.883, 3 Ti at 2.888, 6 Ti at 2.936"}, "neighbours_ang": "3 Ti at 2.827, 3 Ti at 2.838, 6 Ti at 2.912", "move_off_the_site_ang": 0.02, "moment_muB": 2.87, "segregation_on_the_coarser_mesh_eV": -0.128}}, {"height_ang": -5.84, "segregation_energy_eV": {"r2SCAN": -0.017}, "r2SCAN": {"without_the_guest": {"stacking": "hexagonal", "neighbours_ang": "3 Ti at 2.868, 3 Ti at 2.883, 6 Ti at 2.936"}, "neighbours_ang": "3 Ti at 2.826, 3 Ti at 2.833, 6 Ti at 2.903", "move_off_the_site_ang": 0.0, "moment_muB": 2.88, "segregation_on_the_coarser_mesh_eV": -0.018}}, {"height_ang": -8.16, "segregation_energy_eV": {"r2SCAN": 0.003}, "r2SCAN": {"without_the_guest": {"stacking": "hexagonal", "neighbours_ang": "3 Ti at 2.868, 3 Ti at 2.876, 6 Ti at 2.936"}, "neighbours_ang": "6 Ti at 2.826, 6 Ti at 2.901", "move_off_the_site_ang": 0.0, "moment_muB": 2.9, "segregation_on_the_coarser_mesh_eV": 0.006}}, {"height_ang": -10.48, "role": "the reference", "stands_at_eV": 0.0, "r2SCAN": {"without_the_guest": {"stacking": "hexagonal", "neighbours_ang": "3 Ti at 2.871, 3 Ti at 2.876, 6 Ti at 2.936"}, "neighbours_ang": "6 Ti at 2.828, 6 Ti at 2.900", "move_off_the_site_ang": 0.0, "moment_muB": 2.9}}], "change_in_the_fault's_energy_for_each_percent_of_those_sites_mJ_per_m2": {"about": "It's an estimate for dilute guests spread at random, with no segregation. One part sums the energies on the 6 atomic planes of Ti nearest the fault, and is uncertain by about 0.6, from the reference alone. The other is from the fault's own stress, as each per cent changes the lattice by −0.099%, taken as alike along all axes.", "r2SCAN": -16.2, "its_parts": {"from_the_sites": -15.4, "from_the_lattice": -0.8}}, "relaxation_volume_at_the_reference_from_the_cell's_pressure_r2SCAN_ang3": -5.2, "clean_fault_r2SCAN": {"energy_mJ_per_m2": 343, "expansion_along_the_normal_ang": 0.08, "volume_for_each_site_ang3": 17.38}, "perfect_crystal_r2SCAN": {"space_group": "P6_3/mmc (194)", "unstrained_cell_to_which_the_indices_refer": {"a_ang": 2.936, "b_ang": 2.936, "c_ang": 4.639, "alpha": 90.0, "beta": 90.0, "gamma": 120.0}, "bulk_modulus_at_fixed_shape_and_sites_GPa": 117}, "structures_r2SCAN": {"about": "The atoms are those nearest the guest, in Å from it, with z along the fault's normal.", "cell_ang": [[8.808, -5.085, 0.0], [0.0, 10.17, 0.0], [-1.468, -0.848, 23.278]], "at_a_height_of_-1.17_ang": ["Fe 0.000 0.000 0.000", "Ti 0.001 -1.681 2.292", "Ti 0.001 1.635 -2.329", "Ti -1.457 0.843 2.293", "Ti -1.416 -0.818 -2.329", "Ti 1.417 -0.819 -2.328", "Ti 1.462 0.844 2.292", "Ti -1.457 -2.527 -0.033", "Ti 1.460 2.526 -0.032", "Ti -2.917 0.001 -0.032", "Ti 2.919 0.001 -0.032", "Ti -1.461 2.530 -0.032", "Ti 1.461 -2.532 -0.032", "Ti -2.959 -1.709 2.345", "Ti 2.965 -1.709 2.347", "Ti 0.002 3.422 2.348", "Ti -2.968 1.714 -2.371", "Ti 2.970 1.714 -2.370", "Ti 0.001 -3.429 -2.371", "Ti 0.002 0.000 -4.666", "Ti -1.462 -0.843 4.638", "Ti 1.466 -0.842 4.637", "Ti 0.003 1.689 4.637", "Ti -1.468 -4.210 2.320", "Ti 1.474 -4.209 2.320", "Ti -4.381 0.834 2.321", "Ti -2.909 3.382 2.320", "Ti -1.447 4.232 -2.343", "Ti 1.449 4.233 -2.342", "Ti 2.943 -3.371 -2.344"], "at_the_reference": ["Fe 0.000 0.000 0.000", "Ti 1.432 -0.829 2.292", "Ti 1.430 -0.828 -2.294", "Ti -0.002 1.654 2.292", "Ti -0.002 1.653 -2.294", "Ti -1.435 -0.829 2.293", "Ti -1.433 -0.827 -2.294", "Ti 1.475 2.495 -0.005", "Ti 2.899 0.030 -0.005", "Ti -1.424 -2.527 -0.005", "Ti 1.422 -2.529 -0.005", "Ti -2.901 0.030 -0.005", "Ti -1.479 2.495 -0.005", "Ti 2.959 1.708 2.329", "Ti 2.960 1.709 -2.332", "Ti -0.002 -3.420 2.329", "Ti -2.963 1.708 2.329", "Ti -0.002 -3.420 -2.332", "Ti -2.963 1.709 -2.332", "Ti -0.002 -0.001 4.600", "Ti -0.001 -0.001 -4.611", "Ti 2.919 -3.379 2.309", "Ti -1.467 4.218 2.309", "Ti 2.920 -3.379 -2.311", "Ti 4.385 -0.842 -2.311", "Ti -1.466 4.218 -2.311", "Ti 1.463 4.218 -2.311", "Ti -4.388 -0.842 2.309", "Ti -2.923 -3.379 2.309", "Ti -0.002 5.069 -0.004"]}, "notes_on_the_results": {"doubts": ["r²SCAN gave the host's atoms moments of up to 0.3 μB, though it isn't a magnet. It tends to overstate metals' magnetism."]}, "run_times": ["r²SCAN relaxation of the perfect crystal, in the DFT code (2 atoms): 17 s on 8 vCPUs (AMD EPYC).", "r²SCAN relaxation of a fault, with single points of it and of the perfect crystal, in the DFT code (10 atoms): 127 s on 16 vCPUs (AMD EPYC).", "a search of a guest's sites and forms on the learned potential PET-MAD (120 atoms): 49 s on 16 vCPUs (AMD EPYC).", "r²SCAN runs of the wide cell without a guest, in the DFT code, 2 runs (120 atoms): 63 to 194 s each on 16 vCPUs (AMD EPYC).", "r²SCAN relaxation and single point of a guest at one site, in the DFT code, 10 runs (120 atoms): 1,735 to 4,081 s each on 32 vCPUs (AMD EPYC).", "PBEsol search for the perfect crystal's volume, in the DFT code (2 atoms): 5 s on 8 vCPUs (AMD EPYC).", "PBEsol single points on r²SCAN's structures, in the DFT code (120 atoms): 429 s on 16 vCPUs (AMD EPYC).", "PBEsol single points on r²SCAN's structures, in the DFT code, 2 runs (120 atoms): 329 to 372 s each on 32 vCPUs (AMD EPYC).", "RPBE search for the perfect crystal's volume, in the DFT code (2 atoms): 7 s on 8 vCPUs (AMD EPYC).", "RPBE single points on r²SCAN's structures, in the DFT code (120 atoms): 566 s on 16 vCPUs (AMD EPYC).", "RPBE single points on r²SCAN's structures, in the DFT code, 2 runs (120 atoms): 403 to 440 s each on 32 vCPUs (AMD EPYC)."]}